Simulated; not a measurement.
{"formula": "KGa(PO4)F", "space_group": "Pna2_1", "property": "Bader charges", "method": {"name": "r²SCAN, with Bader's analysis of the density", "program": "our DFT code", "known_error": "In our tests on over 100 crystals, our DFT code's and VASP's mean charges of an element differed by 0.01 e in the median, and by about 0.3 e at most, in perchlorates, where our DFT code's match a calculation with all the electrons."}, "notes": ["A Bader charge is not an oxidation state: in a salt it's usually smaller, and in an alloy it also counts how the atoms share the space.", "Our own script averages the atoms' charges, and gives any maximum of the density on a bond between two like atoms of a non-metal or metalloid to those atoms.", "The remaining notes are on the crystal's structure and ground state.", "The gap in r²SCAN is typically 20 to 30% too narrow, by our tests."], "values": {"mean_charges_e": {"K": 0.89, "Ga": 2.14, "P": 3.89, "O": -1.53, "F": -0.79}, "mean_basin_volumes_Å3": {"K": 19.5, "Ga": 6.7, "P": 2.8, "O": 15.2, "F": 13.0}}, "structure": {"cell": {"a": 12.714, "b": 6.302, "c": 10.464}, "sites": [["K", "4a", 0.1044, 0.1927, 0], ["K", "4a", 0.1209, 0.7744, 0.2562], ["Ga", "4a", 0.1121, 0.495, 0.5546], ["Ga", "4a", 0.2468, 0.7518, 0.8051], ["P", "4a", -0.0002, 0.328, 0.3043], ["P", "4a", 0.1841, 0.0003, 0.5529], ["O", "4a", 0.0112, 0.5312, 0.6845], ["O", "4a", 0.0134, 0.4826, 0.4173], ["O", "4a", 0.0968, 0.8141, 0.8236], ["O", "4a", 0.0987, 0.1904, 0.2874], ["O", "4a", 0.1139, 0.8071, 0.5241], ["O", "4a", 0.1144, 0.1927, 0.5813], ["O", "4a", 0.2417, 0.4514, 0.1662], ["O", "4a", 0.2428, 0.5406, 0.9369], ["F", "4a", 0.2263, 0.48, 0.4258], ["F", "4a", 0.229, 0.5277, 0.6756]], "relaxed_in": "r²SCAN", "starting_structure": "a calculated one from the Materials Project"}, "ground_state": {"method": "r²SCAN", "program": "our DFT code", "energy_above_hull_meV_per_atom": 0, "magnetic_order": "none"}, "run_times": {"this_property": ["Our DFT code, r²SCAN single point with Bader charges (64 atoms, 54 k-points): 80 s on 16 vCPUs (AMD EPYC)."]}}